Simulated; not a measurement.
{"formula": "TiCuSi2", "space_group": "P4/nmm", "property": "relaxed structure and formation energy", "method": {"name": "r²SCAN", "program": "dft", "known_error": "On alloys and other crystals with few anions or none in our tests, it missed measured formation enthalpies by 0.05 eV per atom and volumes by 1.5% on average. Its competing phases and elements may have used one too. Put on one zero, their energies agreed within 0.13 meV per atom in nine of ten, but about one magnetic run in fifty ended in another state."}, "notes": ["A learned potential took the relaxation's first steps, and DFT finished it. No distortion of lower symmetry was looked for, except any that an order of spins or orbitals brings, so the crystal may be unstable against one.", "The hull is built from a list of measured and predicted phases of these elements, in the same method. Most of those were relaxed by a learned potential and then loosely by DFT, which in a few left the potential's cell as it was.", "In our tests the cohesive energies of 22 transition metals missed by 0.4 eV per atom on average, and a compound carries its elements' errors in proportion.", "The states at the Fermi level are averaged over about 0.1 eV.", "A label such as Si1 counts that element's sites, in the structure's order.", "The formation energy is relative to ω-Ti (lower in r²SCAN than its usual form), fcc Cu and diamond Si.", "The TiSi₂ in the mixture lies 23 meV per atom below its usual form, which is in space group Fddd (COD 1532210).", "Our list of phases has no other structure of this formula, so none was compared."], "structure": {"origin_choice": 2, "cell": {"a": 3.572, "c": 8.518}, "sites": [["Ti", "2c", 0.25, 0.25, 0.2687], ["Cu", "2a", 0.75, 0.25, 0], ["Si", "2b", 0.75, 0.25, 0.5], ["Si", "2c", 0.25, 0.25, 0.8127]], "relaxed_in": "r²SCAN", "before_relaxation": {"source": "a calculated one from the Alexandria database", "space_group": "P4/nmm", "origin_choice": 2, "cell": {"a": 3.588, "c": 8.59}, "sites": [["Ti", "2c", 0.25, 0.25, 0.2697], ["Cu", "2a", 0.75, 0.25, 0], ["Si", "2b", 0.75, 0.25, 0.5], ["Si", "2c", 0.25, 0.25, 0.8095]]}}, "values": {"formation_energy_eV_per_atom": -0.435, "energy_above_hull_meV_per_atom": 0, "cohesive_energy_eV_per_atom": 4.91, "band_gap_eV": 0.0, "states_at_fermi_level_per_eV_per_atom": 0.47, "unenhanced_sommerfeld_coefficient_mJ_per_K2_per_mol_of_atoms": 1.12, "density_g_per_cm3": 5.12, "volume_Å3_per_atom": 13.59, "magnetic_order": "none", "dimensions_of_bonding": 3, "is_polar": false, "nearest_neighbours_Å": {"Cu–Si": 2.39, "Si–Si": 2.53, "Ti–Si": 2.62}, "neighbours": {"Ti": "8 Si (4 at 2.62 and 4 at 2.66 Å) and 4 Cu at 2.90 Å [distorted cuboctahedron]", "Cu": "4 Si at 2.39 Å, 4 Cu at 2.53 Å and 4 Ti at 2.90 Å [cuboctahedron]", "Si1": "4 Si at 2.53 Å and 4 Ti at 2.66 Å", "Si2": "4 Cu at 2.39 Å and 4 Ti at 2.62 Å"}, "shortest_distances_of_other_pairs_Å": {"Ti–Ti": 3.57}, "lowest_mixture_of_other_formulas": [{"formula": "TiSi2", "space_group": "Cmcm", "share_of_atoms": 0.6, "formation_energy_eV_per_atom": -0.547, "structure_is_from": "the Materials Project"}, {"formula": "Cu4Si", "space_group": "P2_13", "share_of_atoms": 0.25, "formation_energy_eV_per_atom": -0.081, "structure_is_from": "our own calculations"}, {"formula": "TiCuSi", "space_group": "Pnma", "share_of_atoms": 0.15, "formation_energy_eV_per_atom": -0.57, "structure_is_from": "the Materials Project"}], "energy_above_that_mixture_meV_per_atom": -1}, "notes_on_the_results": {"notes": ["The relaxed crystal is itself among the listed phases, one built by analogy with a form of HfCuSi₂.", "No lower state came from starting with parallel or opposed spins."]}, "run_times": {"relaxation_and_ground_state": ["The learned potential PET-MAD, first guess at the structure, which DFT may not use (8 atoms): 14 s on 4 vCPUs (AMD EPYC).", "r²SCAN single point, 11 runs: from 7 s (8 atoms, 294 k-points, light settings) to 28 s (16 atoms, 144 k-points, spin-polarised, light settings) on 4 vCPUs (AMD EPYC), summing to 2.6 min.", "r²SCAN single point, 2 runs (16 atoms, spin-polarised, light settings): 10 s (150 k-points) and 10 s (144 k-points) on 16 vCPUs (AMD EPYC).", "r²SCAN relaxation (8 atoms, 384 k-points, 5 steps): 15 s on 4 vCPUs (AMD EPYC).", "r²SCAN single point with band energies (8 atoms, 384 k-points, bands at 205 k-points): 16 s on 4 vCPUs (AMD EPYC).", "Together these used 19 vCPU-minutes."]}}